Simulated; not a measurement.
{"step": "Al(C2H5)(CH3)* → Al(C2H5)* + CH3*", "face": "D0₂₃-ZrAl₃(110)", "about": "Part of a network of reactions for the thermal atomic layer deposition of ZrAl3 on itself. The slab was cut from the crystal at rev-vdW-DF2's lattice (a = 4.007, c = 17.296 Å), and is 8.6 Å thick, with its lowest 57% of atoms held and Al outermost. In rev-vdW-DF2 it had the lowest surface energy of 26 endings of 5 low-index faces that aren't polar, each in its smallest cell, at chemical potentials midway between those of the film's equilibria with its two neighbouring solids. In rev-vdW-DF2's tests of this slab with Cl, CO and an adatom, a finer k-mesh than the energies' moved an energy of adsorption by up to 0.03 eV (1.9%), a wider cell (where the site was the same) by 0.01 eV (0.7%), and more held layers by 0.05 eV (3.6%), where the percentages are of those energies' mean size. The film is taken to be this form of the crystal, though it may grow in another, or be amorphous.", "method": "Plane-wave PAW DFT in our DFT code. rev-vdW-DF2 made the structures and vibrations, from starts that learned potentials proposed, and r²SCAN+rVV10, optB88-vdW and RPBE are single points on those structures. optB88-vdW is close kin to rev-vdW-DF2, so their agreement shows little, and RPBE has no dispersion, so it binds large fragments too weakly. A star marks what is adsorbed. Each fragment is alone in its cell on a clean face, where a film that grows is crowded and rough. Energies are electronic, with no zero-point energy unless they say so. The slab is Al66Zr18, with its lowest 48 atoms held, in a cell of 1.47 nm² by 27.5 Å, with a dipole correction. Its k-mesh is 2×2 shifted for structures and 3×3 shifted for energies, which are extrapolated from a Gaussian smearing of 0.2 eV. Each energy had a search for lower electronic states. rev-vdW-DF2's also tested for a magnet, and the other methods have spin only where it found one. Wavenumbers are with the slab held still, so by the reduced mass the stretch of a bond to one of its atoms is too low, by up to about half where that atom is much the lighter. Reactants and products are each at their lowest found, and apart, from runs that aren't among those timed here. Atoms count as bonded within 1.22 times the sum of their covalent radii plus 0.1 Å, and hollows of different stacking aren't told apart.", "search": "The learned potential PET-MAD began 18 scans and 40 guesses with the bonds half made, and refined the lowest, which it also tried at 24 other places. Another learned potential climbed from 32 copies of the lowest tops. DFT tried 4 of the lowest paths, and a lower one may exist. Moves between sites and conformers are taken to be faster than the step. One calculator jumped between all these structures, which is the likely cause of any warning on its trajectory's energy.", "known_errors": ["Against 15 barriers of small molecules on Ru, Rh, Ir and NiAl, derived from measurements (three are those of functionals that match molecular beams, one of them RPBE), the mean absolute error was 0.41 eV (46% of the mean size) in rev-vdW-DF2, 0.50 (55%) in r²SCAN+rVV10, 0.35 (39%) in optB88-vdW and 0.16 (18%) in RPBE. On average rev-vdW-DF2 put the 7 from the gas 0.56 eV (77%) too low, the 5 splittings on the surface 0.29 eV (31%) too low and the 3 recombinations 0.28 eV (22%) too high. In rev-vdW-DF2, 29 differences between them of over 0.2 eV (0.87 on average) were 58% off, and 86% had the right sign. So rev-vdW-DF2 missed our pass mark (0.2 eV and 25%, with differences under 50% off and 85% right in sign). RPBE met it. Trends between faces are barely tested. No measured case had a halogen, a precursor or a large ligand, or was on Mo or a silicide.", "In all 26 whole reactions that were checked against tabulated enthalpies (of metal halides, carbonyls and RuO₄), all four methods put the way from the gaseous precursor to the film too far uphill, by a mean 1.6 to 1.9 eV a molecule (47% to 57% of the mean size). Their spread doesn't show this error, and how it's shared among the steps is unknown.", "A random 162 steps were searched again on PET-MAD alone, about three times as hard and from another seed. In rev-vdW-DF2 its top was over 0.1 eV lower (about 14% of a typical barrier) in 24, and that much higher in 11. Only 10 of the lower ones were converged saddles that lead to the products, and those were at most 0.5 eV lower.", "As a test of the program alone, VASP made r²SCAN+rVV10 single points on the same structures for 1099 steps of smaller fragments without spin. Its barriers differed from our DFT code's by a mean 0.004 eV (0.6% of their mean size), and by at most 0.03."], "outcome": "The top is a saddle that was converged on DFT's forces, with a negative curvature along its mode. DFT relaxations from its two sides gave the structures before and after it. Those could stop at 0.05 eV/Å, so either may be a shelf and no true minimum.", "top_above_the_reactants_eV": {"rev-vdW-DF2": -0.02, "r²SCAN+rVV10": -0.04, "optB88-vdW": 0.01, "RPBE": -0.02, "range": "0.05 eV, of values near zero (0.05 eV without RPBE)"}, "reaction_energy_eV": {"rev-vdW-DF2": -0.17, "r²SCAN+rVV10": -0.23, "optB88-vdW": -0.15, "RPBE": -0.29, "range": "0.14 eV, 67% of their mean size (0.08 eV without RPBE)", "signs": "agree"}, "rates": {"about": "By transition-state theory, at kT/h over the highest in free energy of the top and the two sides, with no tunnelling, diffusion or count of equivalent paths. Where two fragments meet, a constant is per site, and is to be multiplied by both coverages. The adsorbate's atoms vibrate harmonically on a rigid slab, with imaginary modes and those under 50 cm⁻¹ raised to that, which understates the entropy of what is loosely bound.", "°C": [200, 300, 400], "forward": {"rev-vdW-DF2_zero_point_change_to_the_top_eV": 0.0, "rev-vdW-DF2_prefactor_over_the_top_at_300_°C_per_s": "1.0e+12", "log10_rate_constant_per_s": {"rev-vdW-DF2": [12.2, 12.2, 12.1], "r²SCAN+rVV10": [12.4, 12.4, 12.3], "optB88-vdW": [11.9, 11.9, 11.9], "RPBE": [12.3, 12.2, 12.2], "range": [0.5, 0.5, 0.4], "range_without_RPBE": [0.5, 0.5, 0.4]}}, "backward": {"rev-vdW-DF2_zero_point_change_to_the_top_eV": 0.0, "rev-vdW-DF2_prefactor_over_the_top_at_300_°C_per_s": "9.0e+11", "log10_rate_constant_per_s": {"rev-vdW-DF2": [10.4, 10.6, 10.8], "r²SCAN+rVV10": [9.9, 10.3, 10.5], "optB88-vdW": [10.3, 10.6, 10.8], "RPBE": [9.1, 9.6, 10.0], "range": [1.3, 1.0, 0.8], "range_without_RPBE": [0.5, 0.3, 0.3]}}}, "in_rev-vdW-DF2": {"apart": {"Al(C2H5)(CH3)*": "Al to 4 Al and 1 Zr", "Al(C2H5)*": "Al to 5 Al", "CH3*": "C to 1 Al"}, "along_the_path": {"before": {"eV_against_the_top_on_the_structures_mesh": -0.01, "parting_Al1–C9_Å": 2.28, "bonded": "Al to 3 Al and 1 Zr; C to 1 Al"}, "top": {"eV_against_the_top_on_the_structures_mesh": 0.0, "parting_Al1–C9_Å": 2.53, "bonded": "Al to 4 Al and 1 Zr; C to 1 Al"}, "after": {"eV_against_the_top_on_the_structures_mesh": -0.03, "parting_Al1–C9_Å": 3.11, "bonded": "Al to 4 Al and 1 Zr; C to 1 Al"}}, "at_the_top": {"bonds_to_the_slab_Å": {"Al1–Zr(s)": [2.73], "Al1–Al(s)": [2.76, 2.85, 3.06, 3.09], "C9–Al(s)": [2.08]}, "own_bonds_Å": {"Al1–C2": 1.98, "C2–C5": 1.54, "Al1–C9": 2.53}, "bader_charge_e": -0.66, "bader_charges_e": {"Al1": 0.83, "C2": -0.66, "C5": 0.03, "C9": -0.81}, "work_function_eV": {"clean": 4.21, "with_it": 4.1}, "d_band_centre_of_the_bonded_atoms_when_clean_eV": 1.24, "largest_move_of_a_slab_atom_Å": 0.29, "wavenumbers_cm-1": "48i 34 40 93 104 116 156 166 193 245 284 401 541 577 613 623 899 932 973 1166 1175 1210 1363 1378 1393 1403 1439 1454 2901 2906 2913 2954 2959 2973 2981 2995", "structure_Å": "Al1 0.00 0.00 1.21; C2 -0.72 -0.19 3.05; H3 -1.74 -0.60 2.93; H4 -0.14 -0.95 3.60; C5 -0.77 1.13 3.84; H6 -1.37 1.89 3.31; H7 -1.23 0.99 4.83; H8 0.23 1.56 3.99; C9 2.38 -0.18 2.05; H10 2.03 -1.08 2.59; H11 3.48 -0.17 2.17; H12 2.03 0.72 2.58; Zr(s) -0.24 0.26 -1.50; Al(s) -0.71 2.74 0.04; Al(s) -2.74 0.74 -0.02; Al(s) 2.45 -0.26 -0.03; Al(s) 0.33 -2.38 -0.33"}}, "notes": ["In r²SCAN+rVV10 the top lies below the reactants or the products, so the barrier is only the rise to the higher of those."], "run_times": ["a search for a fragment's poses with the learned potential PET-MAD (96 atoms): 1,121 s on 16 vCPUs (Intel Xeon).", "a search for a step's saddles with the learned potential PET-MAD (96 atoms): 704 s on 16 vCPUs (AMD EPYC).", "rev-vdW-DF2 search for a saddle and its ends in our DFT code, with the learned potential PET-MAD choosing the steps, 2 runs (96 atoms): 242 to 534 s each on 16 vCPUs (Intel Xeon).", "rev-vdW-DF2 relaxation of a slab in our DFT code (84 atoms): 34 s on 16 vCPUs (Intel Xeon).", "rev-vdW-DF2 single point on a slab in our DFT code, with a search for lower electronic states, 3 runs (84 to 96 atoms): 20 to 530 s each on 16 vCPUs (AMD EPYC, Intel Xeon).", "r²SCAN+rVV10 single point on a slab in our DFT code, with a search for lower electronic states, 2 runs (84 to 96 atoms): 112 to 150 s each on 16 vCPUs (AMD EPYC).", "optB88-vdW single point on a slab in our DFT code, with a search for lower electronic states, 2 runs (84 to 96 atoms): 71 to 109 s each on 16 vCPUs (AMD EPYC, Intel Xeon).", "RPBE single point on a slab in our DFT code, with a search for lower electronic states, 2 runs (84 to 96 atoms): 30 to 46 s each on 16 vCPUs (AMD EPYC, Intel Xeon).", "searches for saddles and their ends with a learned potential, and not DFT (96 atoms): 30 s on one shared H100.", "rev-vdW-DF2 force constants of an adsorbate by finite differences in our DFT code, 2 runs (96 atoms): 474 to 488 s each on 16 vCPUs (AMD EPYC)."]}